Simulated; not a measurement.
{"formula": "BiOI", "space_group": "P4/nmm", "property": "relaxed structure and ground state", "method": {"name": "r²SCAN+D4", "program": "dft", "in_general": "The crystal is relaxed with density functional theory in a plane-wave PAW code, using r²SCAN+D4, with spin. That is r²SCAN, a meta-GGA functional, with the D4 correction for dispersion forces. DFT starts from a learned potential's guess (PET-MAD or PET-OMat) where that lies near the starting structure, and from the starting structure too where the guess goes far. A few collinear magnetic orders are tried wherever a moment survives, and the relaxation keeps the starting symmetry unless such an order lowers it. All this is at 0 K, for perfectly ordered crystals, without zero-point energy, spin–orbit coupling or a Hubbard U. D4 adds an attraction between pairs of atoms, whose strength goes by their elements, their numbers of neighbours and their estimated charges, and a term for triples. For many elements the pairs' strength can change abruptly with the number of neighbours, which put steps of up to 40 meV per atom in the energies of their measured crystals as we scaled the cells. Such steps turned up with Be, Na, Mg, K, Ca, Cr, Mn, Fe, Co, Ni, Rb, Sr, Tc, Ru, Pd, In, Sn, Cs, Ba, Eu, Re, Os, Tl and Pb, though seldom with some of them. Smaller ones, of up to about 7 meV per atom, also turned up with some of the other elements, most often Mo and W.", "caveats": ["Spin–orbit coupling, which is left out, may narrow this gap. In our tests on 266 insulators with bismuth, pooled over methods from PBE and r²SCAN to hybrids and G₀W₀, it took 0.45 eV off the gap in the median, and up to 1.7."]}, "structure": {"origin_choice": 2, "cell": {"a": 3.994, "c": 9.357}, "sites": [["Bi", "2c", 0.25, 0.25, 0.1303], ["O", "2a", 0.75, 0.25, 0], ["I", "2c", 0.25, 0.25, 0.6721]], "relaxed_in": "r²SCAN+D4", "starting_structure": "a measured one from the Crystallography Open Database", "before_relaxation": {"space_group": "P4/nmm", "origin_choice": 2, "cell": {"a": 3.994, "c": 9.155}, "sites": [["Bi", "2c", 0.25, 0.25, 0.1336], ["O", "2a", 0.75, 0.25, 0], ["I", "2c", 0.25, 0.25, 0.6659]]}}, "values": {"volume_Å3_per_atom": 24.87, "density_g_per_cm3": 7.83, "formation_energy_eV_per_atom": -1.083, "band_gap_eV": 1.92, "least_direct_gap_eV": 2.21, "magnetic_order": "none"}, "measured": ["Measured at 295 K: a = 3.994 Å and c = 9.155 Å (Kandanapitiye et al., Inorganic Chemistry, 2014; COD 4341500). The relaxed volume is 2.2% larger. In the measured cell, the relaxed fractional coordinates put every atom within 0.06 Å of its measured place."], "notes_on_the_results": {"notes": ["Relaxed BiOI: space group P4/nmm, 6 atoms in the primitive cell, 24.87 Å³ per atom, 7.83 g/cm³", "Neighbours: Bi has 4 O at 2.34 Å and 4 I at 3.38 Å [BiO₄I₄ square antiprism]. O has 4 Bi at 2.34 Å. I has 4 Bi at 3.38 Å. The shortest Bi–Bi distance is 3.73 Å.", "The strongest bonds, judged by their lengths, form layers, and the shortest contact between those is I–I at 4.28 Å.", "Formation energy: −1.083 eV per atom, from rhombohedral Bi (space group R-3m), O₂ molecules and solid I₂ (space group Cmce).", "Magnetism: no moments survive from a start with parallel spins.", "Band gap (r²SCAN+D4): 1.92 eV, indirect, from a point near k = (0.42, 0, 0.5) to a point near k = (0, 0, 0.33). The least direct gap is 2.21 eV, at Z. Spin–orbit coupling, which is left out, may narrow this gap. In our tests on 266 insulators with bismuth, pooled over methods from PBE and r²SCAN to hybrids and G₀W₀, it took 0.45 eV off the gap in the median, and up to 1.7. Here k is in the reciprocal axes of the conventional cell."]}, "run_times": {"this_calculation": ["r²SCAN+D4 single point (6 atoms, 64 k-points, spin-polarised): 7 s on 4 vCPUs (AMD EPYC).", "r²SCAN+D4 relaxation, 2 runs (6 atoms): 8 s (64 k-points, 7 steps) and 12 s (256 k-points, 4 steps) on 4 vCPUs (AMD EPYC).", "r²SCAN+D4 single point with band energies, 3 runs (6 atoms, 64 k-points): from 5 s (bands at 31 k-points) to 6 s (bands at 17 k-points) on 4 vCPUs (AMD EPYC), summing to 17 s.", "Together these used 2.9 vCPU-minutes."]}}